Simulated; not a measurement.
{"formula": "La5Sn3C", "space_group": "P6_3/mcm", "property": "surface energy and work function", "of": {"face": "(1 1 -2 2)", "termination": "Sn, with 2 La at 0.12 Å beneath it as cut"}, "method": {"name": "r²SCAN on a slab", "program": "dft", "known_error": "In our r²SCAN tests, work functions were 0.2 eV too low on average and up to 0.7 (37 faces of 16 crystals), and five elements' mean surface energies within 21% of measurement; compounds' are untested."}, "notes": ["Those differ slightly, which adds to the error of any difference between the runs, and can by itself fail a check.", "The surface stress is rough: in our test on one face of a metal, it went from 0.8 to 1.9 N/m with the mesh and the thickness.", "The cut breaks 15.4 La–Sn (3.36 to 4.01 Å), 4.1 La–La (3.50 to 3.52 Å) and 3.1 La–C (2.68 Å) bonds per nm², for the two new faces together.", "The slab is bare and stoichiometric. A learned potential (PET-OMat) chose its cut and starting positions, from which r²SCAN relaxed it, with its middle held. A reconstruction may have been missed, and no other thickness was tried.", "The values leave out spin–orbit coupling."], "caution": "Some of these results are doubtful; see the notes after them.", "values": {"surface_energy_J_per_m2": 0.76, "work_function_eV": 3.11, "tensile_surface_stress_averaged_over_directions_N_per_m": 0.7, "outer_atoms_move_out_from_slab_middle_A": {"Sn": -0.55}}, "structure": {"cell": {"a": 9.503, "c": 7.036}, "sites": [["La", "4d", "1/3", "2/3", 0], ["La", "6g", 0.2126, 0, 0.25], ["Sn", "6g", 0.5858, 0, 0.25], ["C", "2b", 0, 0, 0]], "relaxed_in": "r²SCAN", "starting_structure": "a calculated one from the Materials Project", "slab": {"atoms": 72, "thickness_A": 11.3, "surface_cell": {"a": 11.82, "b": 16.46, "gamma": 90.0}}}, "ground_state": {"method": "r²SCAN", "program": "dft", "energy_above_hull_meV_per_atom": 47, "magnetic_order": "ferromagnetic"}, "notes_on_the_results": {"notes": ["Relaxing forms new Sn–Sn bonds of 2.97 Å.", "The slab loses the crystal's weak moments, of up to 0.08 μB, so its energy is counted from the crystal without them. A run can lose moments even where they would lower its energy, so a slab with moments may be lower.", "The remaining notes are on the crystal's structure and ground state.", "DFT often gives a metal weak moments that the real one lacks, so this one's may not be real."]}, "run_times": {"this_property": ["The learned potential PET-OMat, first guess at the structure, which DFT may not use (18 atoms): 7 s on 4 vCPUs (AMD EPYC).", "The learned potential PET-OMat, screening and relaxations of candidate slabs, 3 runs (at most 96 atoms): from 73 s (1 face) to 5.4 min (12 faces) on 16 vCPUs, summing to 8.6 min.", "r²SCAN relaxation in a fixed cell, 4 runs (72 atoms, 12 k-points, spin-polarised, cell with vacuum): from 5.2 min (6 steps) to 7.9 min (7 steps) on 32 vCPUs, summing to 27 min.", "r²SCAN relaxation in a fixed cell, 2 runs (36 atoms, spin-polarised, cell with vacuum): 3.4 min (24 k-points, 5 steps) and 7.3 min (16 k-points, 17 steps) on 16 vCPUs (AMD EPYC).", "r²SCAN single point, 11 runs: from 77 s (18 atoms, 360 k-points, spin-polarised) to 5.2 min (36 atoms, 240 k-points, spin-polarised) on 16 vCPUs, summing to 35 min.", "r²SCAN single point, 2 runs (18 atoms, 460 k-points): 9 s and 24 s (spin-polarised) on one H100 GPU.", "r²SCAN single point (18 atoms, 460 k-points, spin-polarised): 16 min on 16 vCPUs (AMD EPYC).", "Together these used 33 vCPU-hours and 33 s of an H100.", "These runs were for 4 cuts of its faces together."]}}